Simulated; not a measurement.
{"material": "amorphous SiO₂/largely crystalline HfO₂ with an oxide layer of 75% Ba and 25% Lu", "family": "dipole layers between amorphous silica and largely crystalline hafnia", "design": {"dopant": "Ba", "codopant": "Lu", "share": 25}, "added_cations_1e14_per_cm2": {"Ba": 5.44, "Lu": 1.81}, "method": "Learned potentials made this structure. NEP89 quenched the two films, and PET-MAD relaxed them, and then, with every mass set to 25 u, melted the middle of the stack at 5000 K, held it at 3200 K for 4.5 ps, cooled it to 1400 K in 9 ps and then to 100 K, and relaxed it. r²SCAN at 500 eV (PAW, Γ point, dipole correction) then relaxed it for up to 12 steps, towards 0.12 eV/Å. Atoms tagged 0 stayed where the potentials put them, and those tagged 2 moved as one body. The undoped stacks' and crystalline oxides' values were calculated beforehand in the DFT code, with the same PAW files. A threshold shift is the vacuum step of a blank, which is the same stack with a layer of HfO₂, less this stack's.", "check_against_measurements": "This method missed its check: for six elements, differences between mean shifts were 0.32 V off, where 0.25 was allowed and predicting no change gives 0.44. That supports a large change's direction, and not its size. The other quantities are unchecked. No measured shift was compared for Ba. No measured shift was compared for Lu.", "limits": "There is no silicon channel, gate metal or fixed charge, and the layer was put at the interface by hand. The potentials have no explicit long-range electrostatics. PET-MAD's energies favour large dipoles more than r²SCAN's do, so it probably exaggerates differences between layers. The slab's free faces can set its gap. The melt's height is fixed by an assumed volume for each oxide, which the added thickness mostly repeats.", "note": "This is one small glass. Its step scatters from glass to glass by 0.6 to 1.2 V, depending on the layer, so only the mean of many is a prediction. A state's shares are as the DFT code divides it among the atoms, and another division would give other shares.", "zero_of_the_shifts": "The blank only adds HfO₂ to HfO₂, which should shift nothing, yet its vacuum step lies 0.26 ± 0.05 V from that of the stack with no layer, for an unknown cause. So the zero of these shifts is unsure by about that much, and those from the blank were mostly more negative than the measured ones.", "threshold_shift_of_all_cells_V": {"mean": -1.091, "standard_error": 0.083, "cells": 128, "mean_from_the_stack_with_no_layer": -0.827}, "r2SCAN": {"vacuum_step_hafnia_less_silica_eV": 0.311, "slab_gap_eV": 3.599, "highest_filled_state_shares": {"O": 0.95, "Si": 0.0, "Hf": 0.04, "Ba": 0.0, "Lu": 0.0}, "lowest_empty_state_shares": {"O": 0.68, "Si": 0.28, "Hf": 0.01, "Ba": 0.03, "Lu": 0.0}, "threshold_shift_V": -1.287, "largest_force_left_eV_per_angstrom": 0.105, "dopants": {"Ba": {"effective_coordination_number": 5.44, "oxygen_bond_angstrom": 2.717, "share_of_its_oxygens_on_Si": 0.48, "share_of_its_oxygens_on_Hf": 0.62}, "Lu": {"effective_coordination_number": 5.26, "oxygen_bond_angstrom": 2.199, "share_of_its_oxygens_on_Si": 0.25, "share_of_its_oxygens_on_Hf": 0.83}}, "Si_O_Si_bridges": 42, "oxygens_on_one_Si": 12, "O_O_bonds": 0}, "structure_from_the_learned_potentials": {"cell_angstrom": [10.5, 10.5, 30.0], "elements": "O O O O O O Si O Si Si Si O O O O O Si Si Si O O O O O O Si Si Si O O O Si O O O O Si O O O O Si O O O O Si Si O O Si Si O O Si O O O O O Si Si Si Si O O O Si O O O Si O O Hf O O Hf O Hf O O O Hf O Hf O O O O Hf O Hf Hf Hf Hf O O O O O O Hf O O O Hf O Hf O O O O Hf O O Hf Hf O O O Hf O O Hf O Hf O O O Hf Hf O O O Hf Hf O O O O Hf O O O Ba O Ba Ba Lu O Ba O O Ba O Ba O O O Lu", "tags": "10111001101101000101001001100010000101111001000010001111001111100101010121112212222122111221211121121122211112112222121221122112211122122111222111111111111111111", "positions_angstrom": [[8.019, 2.524, 10.135], [5.072, 6.774, 6.679], [5.628, 6.042, 10.13], [7.465, 4.602, 11.457], [1.082, 8.311, 12.048], [7.881, 7.636, 6.342], [1.552, 8.604, 6.685], [6.512, 8.366, 11.1], [4.048, 5.781, 9.991], [4.148, 9.952, 6.517], [7.432, 9.692, 11.226], [3.349, 7.149, 10.615], [2.979, 3.093, 6.587], [6.392, 0.152, 12.026], [3.766, 5.393, 8.409], [9.77, 1.144, 8.774], [4.413, 2.364, 6.818], [4.122, 0.131, 17.181], [8.202, 1.289, 9.178], [3.489, 4.542, 10.907], [1.189, 4.68, 8.168], [5.832, 3.13, 6.51], [0.449, 0.302, 12.637], [2.469, 7.542, 7.549], [9.342, 5.638, 5.621], [1.874, 7.076, 11.345], [5.002, 1.082, 11.774], [9.357, 4.074, 6.068], [6.7, 7.83, 8.534], [0.802, 9.751, 7.548], [0.997, 6.646, 10.071], [0.252, 5.694, 9.029], [4.373, 0.968, 5.97], [9.897, 6.681, 8.029], [2.63, 5.498, 6.086], [8.245, 6.737, 10.339], [3.447, 0.871, 8.971], [8.267, 2.432, 12.696], [0.505, 9.928, 10.16], [5.755, 2.538, 11.533], [9.516, 5.774, 12.617], [7.42, 2.819, 6.79], [1.883, 1.278, 8.788], [3.461, 4.767, 16.037], [0.444, 3.66, 5.98], [4.423, 2.023, 8.406], [1.805, 4.212, 6.712], [0.62, 0.262, 8.787], [3.627, 9.311, 16.444], [3.784, 10.035, 8.11], [9.432, 7.019, 6.489], [6.34, 7.835, 6.956], [4.855, 6.622, 15.007], [9.834, 4.796, 10.078], [6.745, 7.194, 10.003], [2.12, 6.001, 12.563], [8.34, 2.939, 5.382], [7.462, 1.465, 7.723], [4.046, 6.747, 18.714], [3.98, 0.697, 10.525], [2.976, 4.557, 12.474], [8.81, 5.504, 11.228], [4.696, 5.018, 14.964], [3.541, 6.37, 7.134], [8.438, 3.956, 7.466], [7.689, 10.396, 9.789], [2.795, 9.296, 5.812], [7.322, 3.001, 11.554], [5.598, 9.187, 6.392], [8.924, 9.331, 11.824], [0.24, 7.899, 5.945], [0.076, 9.581, 11.704], [7.91, 3.16, 22.6], [7.468, 9.751, 15.317], [10.269, 6.418, 20.457], [6.887, 4.406, 19.529], [7.91, 10.161, 22.601], [4.072, 1.406, 23.097], [8.696, 4.165, 16.496], [1.406, 6.655, 24.192], [7.954, 1.408, 24.557], [10.438, 6.657, 22.798], [10.437, 3.157, 22.8], [10.378, 10.068, 20.3], [2.701, 4.906, 24.568], [1.407, 3.155, 24.193], [2.7, 3.372, 19.298], [1.338, 6.842, 19.181], [1.325, 5.104, 20.929], [7.954, 4.907, 24.555], [6.661, 3.154, 24.187], [4.025, 8.388, 20.959], [9.324, 4.906, 23.085], [1.266, 3.121, 20.635], [2.991, 6.654, 20.373], [8.247, 3.054, 20.327], [0.26, 1.405, 24.613], [1.55, 6.996, 16.368], [3.066, 1.345, 16.841], [5.514, 1.404, 24.618], [3.948, 1.479, 21.047], [1.126, 3.372, 16.646], [1.407, 10.154, 24.193], [0.26, 4.906, 24.614], [2.66, 6.659, 22.611], [9.464, 8.302, 20.942], [3.048, 3.274, 17.358], [9.151, 4.828, 21.016], [6.44, 0.902, 18.658], [10.436, 10.155, 22.802], [9.333, 6.561, 18.712], [1.412, 1.014, 20.28], [5.185, 10.155, 22.805], [6.66, 6.654, 24.186], [2.701, 1.409, 24.57], [5.513, 8.404, 24.618], [9.821, 2.782, 17.298], [9.324, 1.406, 23.085], [9.66, 1.081, 16.285], [2.659, 3.16, 22.61], [7.911, 6.659, 22.6], [0.184, 7.612, 17.671], [6.581, 6.24, 17.295], [2.702, 8.408, 24.567], [4.073, 8.405, 23.096], [10.34, 9.524, 18.332], [8.721, 9.88, 16.76], [5.514, 4.905, 24.618], [7.953, 8.407, 24.555], [5.969, 4.139, 15.44], [3.079, 10.235, 20.522], [6.814, 4.378, 17.399], [0.259, 8.404, 24.615], [5.185, 3.155, 22.805], [5.586, 0.728, 16.804], [6.661, 10.154, 24.187], [9.324, 8.405, 23.085], [4.166, 5.112, 20.999], [1.51, 8.972, 20.515], [9.408, 8.082, 16.189], [5.185, 6.654, 22.804], [4.072, 4.905, 23.097], [2.659, 10.161, 22.611], [7.564, 9.841, 18.459], [4.261, 1.039, 13.172], [2.131, 0.705, 14.426], [7.913, 2.248, 18.228], [6.651, 7.11, 19.788], [7.347, 7.298, 14.76], [4.875, 3.301, 20.211], [6.537, 1.866, 20.398], [0.496, 5.281, 14.715], [5.054, 3.204, 18.014], [4.345, 10.471, 18.819], [0.122, 2.554, 11.414], [9.329, 1.332, 20.958], [6.682, 1.545, 14.547], [4.259, 4.578, 13.455], [10.214, 3.161, 19.284], [1.925, 3.448, 12.94], [3.623, 7.183, 16.718]]}, "structure_after_r2SCAN": {"cell_angstrom": [10.5, 10.5, 30.0], "elements": "O O O O O O Si O Si Si Si O O O O O Si Si Si O O O O O O Si Si Si O O O Si O O O O Si O O O O Si O O O O Si Si O O Si Si O O Si O O O O O Si Si Si Si O O O Si O O O Si O O Hf O O Hf O Hf O O O Hf O Hf O O O O Hf O Hf Hf Hf Hf O O O O O O Hf O O O Hf O Hf O O O O Hf O O Hf Hf O O O Hf O O Hf O Hf O O O Hf Hf O O O Hf Hf O O O O Hf O O O Ba O Ba Ba Lu O Ba O O Ba O Ba O O O Lu", "tags": "10111001101101000101001001100010000101111001000010001111001111100101010121112212222122111221211121121122211112112222121221122112211122122111222111111111111111111", "positions_angstrom": [[8.001, 2.584, 10.045], [5.072, 6.774, 6.679], [5.655, 6.033, 10.117], [7.509, 4.611, 11.49], [1.103, 8.31, 12.016], [7.881, 7.636, 6.342], [1.552, 8.604, 6.685], [6.538, 8.365, 11.093], [4.072, 5.784, 9.985], [4.148, 9.952, 6.517], [7.44, 9.7, 11.244], [3.378, 7.167, 10.566], [2.979, 3.093, 6.587], [6.377, 0.143, 12.027], [3.766, 5.393, 8.409], [9.77, 1.144, 8.774], [4.413, 2.364, 6.818], [4.377, 0.36, 17.083], [8.202, 1.289, 9.178], [3.516, 4.542, 10.884], [1.189, 4.68, 8.168], [5.832, 3.13, 6.51], [0.483, 0.299, 12.646], [2.469, 7.542, 7.549], [9.342, 5.638, 5.621], [1.907, 7.09, 11.31], [5.002, 1.097, 11.776], [9.357, 4.074, 6.068], [6.7, 7.83, 8.534], [0.802, 9.751, 7.548], [1.027, 6.654, 10.036], [0.252, 5.694, 9.029], [4.373, 0.968, 5.97], [9.897, 6.681, 8.029], [2.63, 5.498, 6.086], [8.262, 6.727, 10.317], [3.447, 0.871, 8.971], [8.335, 2.378, 12.572], [0.514, 9.935, 10.159], [5.791, 2.533, 11.505], [9.566, 5.856, 12.601], [7.42, 2.819, 6.79], [1.883, 1.278, 8.788], [3.729, 5.015, 15.979], [0.444, 3.66, 5.98], [4.423, 2.023, 8.406], [1.805, 4.212, 6.712], [0.62, 0.262, 8.787], [3.87, 9.549, 16.331], [3.784, 10.035, 8.11], [9.432, 7.019, 6.489], [6.34, 7.835, 6.956], [5.084, 6.792, 14.759], [9.857, 4.798, 10.087], [6.764, 7.192, 10.005], [2.186, 6.027, 12.522], [8.34, 2.939, 5.382], [7.462, 1.465, 7.723], [4.305, 7.072, 18.604], [3.986, 0.702, 10.516], [3.038, 4.577, 12.464], [8.842, 5.523, 11.241], [4.907, 5.194, 14.829], [3.541, 6.37, 7.134], [8.438, 3.956, 7.466], [7.693, 10.411, 9.808], [2.795, 9.296, 5.812], [7.354, 3.009, 11.494], [5.598, 9.187, 6.392], [8.941, 9.34, 11.822], [0.24, 7.899, 5.945], [0.099, 9.588, 11.712], [8.177, 3.508, 22.466], [7.678, 9.933, 15.223], [10.516, 6.762, 20.326], [7.127, 4.713, 19.362], [8.176, 10.509, 22.467], [4.338, 1.755, 22.963], [8.954, 4.472, 16.369], [1.672, 7.004, 24.058], [8.22, 1.757, 24.423], [10.704, 7.006, 22.664], [10.704, 3.505, 22.666], [10.638, 10.408, 20.167], [2.967, 5.254, 24.434], [1.673, 3.504, 24.059], [2.937, 3.7, 19.171], [1.593, 7.179, 19.074], [1.568, 5.428, 20.799], [8.22, 5.256, 24.421], [6.927, 3.503, 24.053], [4.286, 8.724, 20.832], [9.59, 5.255, 22.951], [1.484, 3.452, 20.514], [3.245, 6.995, 20.258], [8.503, 3.392, 20.208], [0.526, 1.754, 24.479], [1.859, 7.272, 16.269], [3.312, 1.568, 16.749], [5.78, 1.753, 24.484], [4.216, 1.812, 20.905], [1.358, 3.578, 16.519], [1.673, 10.503, 24.059], [0.526, 5.255, 24.48], [2.926, 7.008, 22.477], [9.723, 8.655, 20.803], [3.278, 3.497, 17.256], [9.399, 5.172, 20.869], [6.68, 1.205, 18.559], [10.703, 10.504, 22.668], [9.6, 6.92, 18.567], [1.671, 1.355, 20.137], [5.451, 10.504, 22.671], [6.927, 7.003, 24.052], [2.967, 1.757, 24.436], [5.78, 8.753, 24.484], [10.031, 3.044, 17.168], [9.59, 1.754, 22.951], [9.891, 1.334, 16.125], [2.925, 3.509, 22.476], [8.178, 7.008, 22.466], [0.489, 7.948, 17.554], [6.734, 6.473, 17.107], [2.968, 8.756, 24.433], [4.339, 8.754, 22.962], [10.622, 9.858, 18.185], [8.958, 10.13, 16.633], [5.78, 5.254, 24.484], [8.219, 8.756, 24.421], [6.196, 4.331, 15.292], [3.331, 10.569, 20.408], [7.04, 4.612, 17.262], [0.526, 8.753, 24.481], [5.451, 3.504, 22.671], [5.836, 0.94, 16.699], [6.927, 10.503, 24.053], [9.591, 8.754, 22.951], [4.43, 5.454, 20.864], [1.766, 9.312, 20.384], [9.723, 8.37, 16.038], [5.451, 7.003, 22.67], [4.338, 5.254, 22.963], [2.925, 10.51, 22.477], [7.83, 10.158, 18.35], [4.254, 1.103, 13.163], [2.124, 0.766, 14.536], [8.136, 2.549, 18.061], [6.885, 7.401, 19.679], [7.611, 7.446, 14.707], [5.114, 3.623, 20.088], [6.807, 2.198, 20.275], [0.671, 5.54, 14.746], [5.302, 3.408, 17.882], [4.601, 10.732, 18.711], [0.189, 2.555, 11.474], [9.612, 1.7, 20.82], [6.736, 1.659, 14.456], [4.35, 4.631, 13.396], [10.444, 3.495, 19.124], [1.986, 3.487, 12.947], [3.957, 7.396, 16.579]]}, "run_times": ["melt and quench of 2 cells with the learned potential PET-MAD, 64 runs (161 atoms): 1,954 to 5,116 s each on 4 vCPUs (AMD EPYC, Intel Xeon).", "r²SCAN relaxation, 128 runs (161 atoms): 110 to 1,022 s each on 16 vCPUs (AMD EPYC, Intel Xeon).", "HSE06 single point, 4 runs (161 atoms): 421 to 685 s each on 16 vCPUs (AMD EPYC, Intel Xeon)."]}